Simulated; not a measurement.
{"title": "The residual resistivity of CoSi (B20) with C on sites of Si, 3.1 for each 100 of all its sites, which is 6% of its Si sites: a null result", "composition, at.%": {"Co": 50.0, "Si": 46.9, "C": 3.1}, "the perfect crystal": "CoSi (B20), P2_13 (198)", "series": ["The residual resistivity of CoSi (B20) with C on sites of Si", "The residual resistivity of CoSi (B20) with defects, about 3 for each 100 of all the crystal's sites", "The residual resistivity of silicides with C on sites of Si, about 3 for each 100 of all the crystal's sites"], "method": "The Kubo–Greenwood formula, summed by our own script on the levels and velocities of plane-wave PAW DFT in VASP 6.6.1, in r²SCAN, PBEsol and LDA, all on structures that PBEsol relaxed at 520 eV on 2×2×2 k-points. Each method has one self-consistent run on each cell, on 8 other inequivalent k-points, at 400 eV, with a Gaussian smearing of 0.1 eV and the PBE PAW datasets C, Si and Co. These cells have no spin, since PBEsol, begun with parallel moments, had kept none over 0.15 μB by the end of its relaxation, though its iterations can lose weak ones. A periodic cell conducts perfectly by itself, so each one's conductivity, as a mean over directions, was summed with an added scattering rate η of 0.1 to 0.5 eV (a Lorentzian's half width), and fitted to 1/(ρ + aη) + cη. The result is the cells' mean ρ, and the extrapolation is our own. The atoms are at rest, so it leaves out phonons, as well as grain boundaries, surfaces, spin–orbit coupling and localisation beyond the cell.", "structures found by": "Three supercells of different shapes each had 96 Co and 96 Si sites. In each, 6 random Si atoms were replaced by C. Each cell was shaken and relaxed on the learned potential PET-MAD, and PBEsol then relaxed its atoms and its cell. The disorder is frozen in, and wasn't annealed. We didn't calculate whether the crystal would hold so much, or would hold it in this form, so a real film may instead have other defects, clusters or a second phase.", "our tests": "We compared about 680 of our results with about 3 defects for each 100 sites, in PBEsol, with the dilute limit by another method and program, which they needn't match exactly. In hosts with ample carriers, about 530 defects with no spin gave a median of 0.99 times that limit, with four fifths between 0.78 and 1.22 times, and all between 0.3 and 2.5. Another 70 weak scatterers, whose limit is under 5 µΩ·cm, gave 0.8 to 2.3 times, and 34 that were run with spin 0.2 to 1.9. In semimetals and other hosts with few carriers, 46 gave 0.1 to 3.3 times. That leaves out the cases that we call unresolved and ten whose guests lay in another place, and no larger amount was compared. The functionals share these errors, so their spread is no bound on them.", "lab check": "This method narrowly passed its lab check on crystals. r²SCAN (or PBEsol, for three with moments) was off by a factor of 1.32 on average, where our limit for passing is 1.35, against the measured residual resistivities of 21 crystals with 2 to 26% of vacancies or solutes. It gave 0.6 to 1.3 times the measured value, but 3.5 times for one nitride whose perfect crystal is unstable. It put in the right order all ten pairs that differ only in amount, and whose measured values differ by over 20%. None had interstitials or exchanged atoms, and none was of NiAl, TiN, Ru, Mo, Rh or Ir.", "results": {"r²SCAN": {"the residual resistivity, in µΩ·cm": null, "what the fit gave, which isn't to be taken as the resistivity, µΩ·cm": 454, "the same for the perfect crystal, which should give zero, µΩ·cm": 372.7, "states at the Fermi level, per eV and atom": 0.2, "the perfect crystal's states there": 0.15}, "PBEsol": {"the residual resistivity, in µΩ·cm": null, "what the fit gave, which isn't to be taken as the resistivity, µΩ·cm": 421, "the same for the perfect crystal, which should give zero, µΩ·cm": 312.3, "states at the Fermi level, per eV and atom": 0.21, "the perfect crystal's states there": 0.16}, "LDA": {"the residual resistivity, in µΩ·cm": null, "what the fit gave, which isn't to be taken as the resistivity, µΩ·cm": 408, "the same for the perfect crystal, which should give zero, µΩ·cm": 291.0, "states at the Fermi level, per eV and atom": 0.22, "the perfect crystal's states there": 0.17}}, "the relaxed cells, in PBEsol": {"density, g/cm³": 6.83, "the perfect crystal's density, g/cm³": 6.85, "swelling over the perfect crystal with as many sites, % by volume (unsure by 0.5 points or more)": -0.9, "the largest principal strain of any cell against the perfect crystal, at equal volumes, % (unsure by up to 2 points)": 0.8, "rms move of the atoms from their sites, Å": 0.12, "shortest and typical distance from an atom of the first element to the nearest of the second, Å": {"C–C": [2.71, 3.61], "C–Si": [2.32, 2.58], "C–Co": [1.86, 1.96], "Si–Si": [2.61, 2.68], "Si–Co": [2.2, 2.28], "Co–Co": [2.36, 2.66]}}, "the first cell": {"vectors, Å": [[-0.033, -8.719, -8.712], [0.033, -8.786, 8.779], [-13.106, 0.0, -0.049]], "atoms, Å": [["C", -5.2, -0.92, -0.83], ["C", -5.96, -7.73, -7.72], ["C", -1.32, -12.34, 1.4], ["C", -2.97, -5.84, -3.51], ["C", -3.0, -14.37, 0.61], ["C", -11.72, -10.13, -3.56], ["Si", -5.03, -9.47, 3.71], ["Si", -5.87, -12.44, 1.51], ["Si", -8.02, -11.63, 2.9], ["Si", -7.24, -10.24, 0.7], ["Si", -5.02, -5.08, -0.71], ["Si", -5.85, -8.04, -2.88], ["Si", -8.04, -7.23, -1.5], ["Si", -7.2, -5.85, -3.7], ["Si", -5.05, -5.07, 3.68], ["Si", -5.87, -8.07, 1.51], ["Si", -8.06, -7.25, 2.87], ["Si", -7.23, -5.88, 0.68], ["Si", -5.1, -13.77, -0.75], ["Si", -5.85, -8.07, 5.85], ["Si", -8.05, -7.29, 7.21], ["Si", -7.24, -5.88, 5.03], ["Si", -5.81, -3.71, -2.9], ["Si", -8.03, -2.86, -1.5], ["Si", -7.19, -10.28, 5.08], ["Si", -5.09, -9.39, -5.08], ["Si", -5.86, -3.73, 1.48], ["Si", -8.09, -11.57, -5.83], ["Si", -7.16, -1.49, 0.73], ["Si", -5.05, -9.44, -0.67], ["Si", -5.9, -12.41, -2.87], ["Si", -8.08, -11.59, -1.49], ["Si", -7.25, -10.22, -3.68], ["Si", -4.97, -13.87, 3.6], ["Si", -8.01, -7.22, -5.89], ["Si", -7.24, -14.58, 0.71], ["Si", -0.67, -9.48, 3.74], ["Si", -3.64, -11.68, 2.85], ["Si", -2.89, -10.28, 0.72], ["Si", -0.68, -5.08, -0.68], ["Si", -1.5, -8.07, -2.87], ["Si", -3.66, -7.3, -1.49], ["Si", -0.67, -5.09, 3.72], ["Si", -1.49, -8.1, 1.53], ["Si", -3.67, -7.27, 2.89], ["Si", -2.85, -5.91, 0.69], ["Si", -0.72, -13.87, -0.56], ["Si", -1.51, -8.09, 5.94], ["Si", -3.75, -7.29, 7.26], ["Si", -2.85, -5.91, 5.09], ["Si", -0.74, -0.66, -0.64], ["Si", -1.46, -3.69, -2.87], ["Si", -3.64, -2.91, -1.52], ["Si", -2.85, -10.3, 5.11], ["Si", -0.72, -9.41, -5.03], ["Si", -1.5, -3.7, 1.51], ["Si", -3.66, -2.92, 2.88], ["Si", -2.91, -1.5, 0.66], ["Si", -0.67, -9.48, -0.66], ["Si", -1.51, -12.44, -2.79], ["Si", -3.68, -11.61, -1.48], ["Si", -2.88, -10.24, -3.67], ["Si", -0.7, -13.77, 3.72], ["Si", -1.56, -8.0, -7.15], ["Si", -3.76, -7.27, -5.91], ["Si", -9.41, -9.45, 3.7], ["Si", -10.23, -12.45, 1.53], ["Si", -12.4, -11.65, 2.92], ["Si", -11.62, -10.28, 0.7], ["Si", -9.41, -5.05, -0.68], ["Si", -10.2, -8.05, -2.87], ["Si", -12.41, -7.27, -1.53], ["Si", -11.6, -5.87, -3.7], ["Si", -9.45, -5.05, 3.69], ["Si", -10.24, -8.07, 1.5], ["Si", -12.42, -7.27, 2.87], ["Si", -11.6, -5.88, 0.68], ["Si", -9.43, -13.81, -0.66], ["Si", -10.22, -8.09, 5.88], ["Si", -12.43, -16.0, -1.45], ["Si", -11.6, -5.9, 5.06], ["Si", -9.36, -0.67, -0.67], ["Si", -10.22, -3.67, -2.87], ["Si", -12.41, -2.86, -1.51], ["Si", -11.58, -10.27, 5.09], ["Si", -9.43, -9.38, -5.03], ["Si", -10.25, -3.66, 1.51], ["Si", -12.48, -11.58, -5.86], ["Si", -11.61, -1.49, 0.67], ["Si", -9.44, -9.43, -0.68], ["Si", -10.28, -12.42, -2.82], ["Si", -12.45, -11.67, -1.48], ["Si", -9.41, -5.04, -5.05], ["Si", -10.22, -8.05, -7.24], ["Si", -12.43, -7.24, -5.83], ["Si", -11.59, -14.64, 0.72], ["Co", -8.11, -12.47, 0.66], ["Co", -7.17, -9.4, 2.85], ["Co", -5.0, -10.31, 1.56], ["Co", -5.84, -11.61, 3.77], ["Co", -8.07, -8.06, -3.73], ["Co", -7.14, -5.0, -1.56], ["Co", -4.85, -5.92, -2.88], ["Co", -5.89, -7.2, -0.64], ["Co", -8.1, -8.1, 0.64], ["Co", -7.21, -5.02, 2.82], ["Co", -4.99, -5.94, 1.54], ["Co", -5.91, -7.22, 3.73], ["Co", -8.08, -8.14, 5.01], ["Co", -7.24, -13.73, -1.56], ["Co", -5.0, -5.93, 5.88], ["Co", -5.99, -15.83, -0.68], ["Co", -8.07, -3.72, -3.74], ["Co", -7.01, -9.43, 7.26], ["Co", -4.96, -10.32, 6.06], ["Co", -5.86, -2.75, -0.66], ["Co", -8.09, -3.72, 0.64], ["Co", -7.2, -9.35, -5.89], ["Co", -4.98, -1.69, 1.61], ["Co", -5.95, -11.57, -4.98], ["Co", -8.16, -12.45, -3.73], ["Co", -7.19, -9.37, -1.53], ["Co", -5.01, -10.28, -2.81], ["Co", -5.93, -11.56, -0.64], ["Co", -7.88, -16.83, 0.7], ["Co", -7.14, -13.77, 2.83], ["Co", -4.88, -14.81, 1.43], ["Co", -5.9, -7.15, -5.0], ["Co", -3.81, -12.56, 0.58], ["Co", -2.8, -9.43, 2.85], ["Co", -0.68, -10.46, 1.59], ["Co", -1.55, -11.61, 3.79], ["Co", -3.73, -8.12, -3.72], ["Co", -2.79, -5.09, -1.69], ["Co", -0.6, -5.96, -2.81], ["Co", -1.53, -7.23, -0.62], ["Co", -3.72, -8.13, 0.65], ["Co", -2.8, -5.04, 2.84], ["Co", -0.63, -5.95, 1.57], ["Co", -1.53, -7.24, 3.76], ["Co", -3.72, -8.15, 5.03], ["Co", -2.83, -13.76, -1.45], ["Co", -0.67, -14.7, -2.71], ["Co", -1.83, -15.82, -0.35], ["Co", -3.64, -3.94, -3.8], ["Co", -2.79, -9.4, 7.24], ["Co", -0.61, -10.31, 5.99], ["Co", -1.55, -2.85, -0.64], ["Co", -3.7, -3.79, 0.6], ["Co", -2.85, -9.34, -5.91], ["Co", -0.7, -10.25, -7.16], ["Co", -1.57, -11.56, -4.95], ["Co", -3.73, -12.48, -3.69], ["Co", -2.78, -9.43, -1.52], ["Co", -0.52, -10.31, -2.84], ["Co", -1.54, -11.64, -0.47], ["Co", -4.35, -8.4, -8.36], ["Co", -2.55, -13.59, 2.29], ["Co", -0.54, -14.78, 1.67], ["Co", -1.84, -6.91, -4.84], ["Co", -12.58, -12.51, 0.7], ["Co", -11.56, -9.42, 2.83], ["Co", -9.38, -10.3, 1.56], ["Co", -10.25, -11.59, 3.77], ["Co", -12.42, -8.24, -3.74], ["Co", -11.55, -5.01, -1.55], ["Co", -9.36, -5.9, -2.82], ["Co", -10.29, -7.21, -0.64], ["Co", -12.47, -8.16, 0.62], ["Co", -11.55, -5.0, 2.82], ["Co", -9.38, -5.91, 1.55], ["Co", -10.28, -7.22, 3.73], ["Co", -12.46, -8.13, 5.02], ["Co", -11.58, -13.79, -1.49], ["Co", -9.41, -14.66, -2.8], ["Co", -10.25, -15.98, -0.59], ["Co", -12.45, -3.72, -3.74], ["Co", -11.52, -9.41, 7.23], ["Co", -9.32, -10.31, 5.96], ["Co", -10.27, -2.81, -0.64], ["Co", -12.47, -3.73, 0.62], ["Co", -11.58, -9.34, -5.94], ["Co", -9.39, -10.26, -7.17], ["Co", -10.52, -11.34, -4.79], ["Co", -12.51, -12.52, -3.71], ["Co", -11.56, -9.46, -1.68], ["Co", -9.37, -10.28, -2.8], ["Co", -10.32, -11.58, -0.6], ["Co", -12.48, -16.87, 0.64], ["Co", -11.52, -13.77, 2.86], ["Co", -9.35, -14.69, 1.58], ["Co", -10.28, -7.18, -5.0]]}, "notes_on_the_results": {"doubts": ["This method couldn't resolve the resistivity, so none is given. The perfect crystal should give zero, but on average over the functionals it gives over half as much as these cells, as the fit can take low transitions between a crystal's own bands for scattering."]}, "run_times": ["relaxations with the learned potential PET-MAD, and not DFT, 4 runs (192 atoms): 34 to 90 s each on 4 vCPUs (AMD EPYC).", "PBEsol test for moments, in VASP, 4 runs (192 atoms): 889 to 1,492 s each on 32 vCPUs (AMD EPYC, Intel Xeon).", "PBEsol relaxation, in VASP, 5 runs (192 atoms): 610 to 4,099 s each on 32 vCPUs (AMD EPYC, Intel Xeon).", "r²SCAN single point with optical matrix elements, in VASP, 6 runs (192 atoms): 1,441 to 3,592 s each on 32 vCPUs (AMD EPYC, Intel Xeon).", "PBEsol single point with optical matrix elements, in VASP, 6 runs (192 atoms): 1,118 to 2,216 s each on 32 vCPUs (AMD EPYC, Intel Xeon).", "LDA single point with optical matrix elements, in VASP, 6 runs (192 atoms): 1,135 to 2,213 s each on 32 vCPUs (AMD EPYC, Intel Xeon)."]}